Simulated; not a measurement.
{"formula": "HfTaFe2", "space_group": "P4/mmm", "property": "magnetic ground state among collinear orders", "method": {"name": "r²SCAN", "program": "dft", "known_error": "On metals of V to Ni other than oxides and halides in our tests, it told rightly whether a magnet has a net moment or is an antiferromagnet in 82 of 96, made strong magnets' net moments 14% too large on average, and gave moments to 13 of 22 that have no magnetic order. Its competing phases and elements may have used any of our builds. Put on one zero, their energies agreed within 0.13 meV per atom in nine of ten, but about one magnetic run in fifty ended in another state."}, "notes": ["The moments are spins alone, and a site's is that within a sphere whose radius is about 0.4 of its atom's shortest bond.", "The values with spin–orbit coupling rest on a further run, with no atom moved and the spins started along c. All the others leave it out.", "r²SCAN puts the magnetic metals Cr, Fe and Co too low in energy beside many of their compounds, so one that has been made can seem unstable, most of all where that element is among its competing phases.", "Plain r²SCAN's moments in the antiferromagnetic metals that we tested were about right where the measured ones are large, but 1 to 2 μB too high where those are about 2 μB or less. Plain r²SCAN also gives moments, small or large, to many metals that have no magnetic order."], "caution": "Some of these results are doubtful; see the notes after them.", "structure": {"cell": {"a": 3.08, "c": 6.284}, "sites": [["Hf", "1a", 0, 0, 0], ["Ta", "1b", 0, 0, 0.5], ["Fe", "2h", 0.5, 0.5, 0.2638]], "relaxed_in": "r²SCAN", "starting_structure": "a calculated one from the Alexandria database"}, "values": {"magnetic_order": "antiferromagnetic", "kind_of_order_is_decided_in_this_method": true, "net_moment_μB_per_formula_unit": 0.0, "site_moments_μB": {"Fe": [1.4, -1.4]}, "with_spin_orbit": {"sizes_of_spin_moments_μB": {"Fe": 1.39}}, "without_it_on_the_same_k_points": {"sizes_of_spin_moments_μB": {"Fe": 1.39}}, "list_of_orders": [{"order": "the ground state's order (spins opposed in none of the Fe–Fe pairs at 2.94 Å, half at 3.09 Å and none at 3.28 Å)", "energy_meV_per_magnetic_atom": -1.0}, {"order": "parallel spins", "energy_meV_per_magnetic_atom": 0}, {"order": "spins opposed in all of the Fe–Fe pairs at 2.94 Å, none at 3.09 Å and none at 3.28 Å", "energy_meV_per_magnetic_atom": 5.4}, {"order": "spins opposed in all of the Fe–Fe pairs at 2.94 Å, none at 3.09 Å and all at 3.28 Å", "energy_meV_per_magnetic_atom": 8.3}]}, "ground_state": {"method": "r²SCAN", "program": "dft", "energy_above_hull_meV_per_atom": 103}, "notes_on_the_results": {"notes": ["By their coarse meshes of k-points, the list's energies can be several meV off.", "Spins are parallel out to 2.97 Å, and opposed in half of the Fe–Fe pairs at 3.08 Å and in none at 3.31 Å. The spins form alternating (100) layers, 3.1 Å apart.", "This is the lowest state found from 20 collinear starts. The list's distances and energies, per Fe, are from rougher runs with fewer k-points, on the structure relaxed from parallel spins. With the two compared states relaxed and with the full k-points, this state lies 10.2 meV per Fe below parallel spins. The list leaves out further states, from +15.1 up.", "In its magnetic order, a distortion strains the crystal by up to 1.1%, which is averaged out in the structure that is given."]}}